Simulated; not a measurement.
{"film": "amorphous In–Ga–Zn oxide (In:Ga:Zn = 3:1:1)", "defect": "one added H", "method": "Plane-wave PAW DFT in VASP 6.6.1, with the potentials In_d, Ga_d_GW, Zn, O and H, at 450 eV, in a periodic amorphous cell of about 72 metal atoms, made self-consistent at the one k-point (¼, ¼, ¼). Each run begins with a rough one in PBEsol, which in a charged cell gives a BRMIX warning, as it starts from neutral atoms. Every run is a single point at a structure that r²SCAN relaxed in our DFT code, in a cell that a learned potential had quenched. A defect's structure is a minimum from a search about one site. It needn't be the lowest there, nor its charge the stable one. The cell has one defect for about 100 O, and a uniform background cancels any charge. Its O are matched to the perfect film's by the least movement, which also names any vacant site, and a distance from the defect is from the nearest of that site and its H. The O K edge is the absorption of X-rays by one O's 1s electron, in the dipole approximation, as the mean of three polarisations. The cell is made self-consistent, without spin, with a whole 1s electron or half of one taken from that O and from the cell, in the meta-GGA r²SCAN or LAK. With that density held, the empty levels are found at four special k-points. A line's energy is its level, plus the cost in total energy of the whole hole in the same functional, plus one constant for each method, which puts crystalline ZnO's highest peak at 537.6 eV, the median of seven published spectra, which span 1.1 eV. Lines are Gaussians, 1 eV wide at half height, and there are no vibrations or excitations of a second electron. Everything is for 528 to 548 eV. The edge is where the cross-section first reaches 0.25 Mb, the mean energy is weighted by it, and a peak is a maximum that stands out by 3% of the highest. An initial-state shift is the depth of r²SCAN's 1s level with no hole, less the mean in the perfect cell. For that, the levels of the half of the atoms that lie furthest from the defect are aligned with the perfect cell's. The O is the hydroxyl's, or at a vacancy the one within 4 Å whose level the vacancy changes most, up or down. It's compared with the O at the same site of the perfect film. A film's spectrum would be the mean over all its O. The initial-state shifts aren't corrected for the charged defect's periodic images or background. In, Ga and Zn count as bonded to O within 2.65, 2.35 and 2.5 Å, and to H within 2.45, 2.2 and 2.25, and H to O within 1.3.", "film's_making": "The film is modelled by 8 cubic, periodic and stoichiometric cells of 168 atoms, with no surface and no hydrogen of their own. A learned potential cooled each from a melt, at 10 K/ps from 1,900 to 700 K, at no pressure. r²SCAN relaxed the cells to zero pressure, though a cube keeps a shear stress of about 1 GPa, and aged them: it put a vacancy (neutral, and +2) or a proton at each O, or a hydride beside each metal atom, relaxed, undid that and relaxed again, and kept any form that was over 0.04 eV lower with no O–O or metal–metal bond. A wider search can still find lower ones. A sputtered or ALD film isn't made so, and its structure may differ.", "known_errors": "At three sites in r²SCAN with a whole hole, a 3×3×3 mesh in place of the four k-points changed the cross-section by 1% on average, and moved the edge and peaks by at most 0.1 eV, though a faint peak can come or go. No larger cell was tried, and no second code has repeated a spectrum.", "lab_check": "Six measured peaks of crystalline β-Ga₂O₃, In₂O₃ and Mg(OH)₂ were compared with our nearest ones. On the scale that we had fixed beforehand, from the highest peaks of ZnO and MgO, r²SCAN's with a whole hole were 1.0 eV off on average, or 30% of the peaks' spacing, which misses our bar of 15%. That matched different peaks of MgO, so after seeing the spectra we set the scale here on ZnO alone. On it the miss is 0.5 eV (15%) with a whole hole in either functional, which is no fresh test. Half a hole does as well on the oxides, but gives no separate first peak in the hydroxide. The heights weren't checked, and we found no measured spectrum of a film like these or of a defect.", "series": "O K edges: added H atoms in amorphous In–Ga–Zn oxide (In:Ga:Zn = 3:1:1)", "cell": {"name": "cell 3, site 71", "atoms_with_no_defect": "In42 Ga14 Zn14 O98", "side_Å": 13.0, "film's_density_g/cm³": 6.27}, "charge": "+1", "hydrogen_is": "a hydroxyl", "atoms_within_4_Å_of_the_defect_or_described_below,_by_their_numbers_in_this_cell,_xyz_in_Å": "H 168: 0.00 0.00 0.00; O 144: -0.61 0.19 -0.75; O 138: 1.08 -0.35 1.31; Zn 60: 0.06 -0.81 -2.31; In 23: -0.07 2.27 -1.22; Ga 44: -1.94 -1.64 0.83; O 70: -1.75 -0.27 2.02; O 89: -0.91 -2.60 -0.38; O 97: 1.90 2.14 -0.34; In 8: 2.48 -1.69 0.67; In 40: 0.04 -0.33 3.09; In 38: 2.40 1.36 1.48; O 84: -0.94 2.94 0.56; O 71: 0.93 1.03 -2.84; In 36: -2.30 1.76 1.69; O 165: 3.07 -0.68 -1.25; O 158: -3.37 -1.49 -0.31; O 102: 1.06 1.68 3.20; O 82: -1.83 -1.11 -3.12; In 30: 2.93 1.38 -2.00; O 166: 1.29 -2.08 -3.07; O 128: -2.34 2.46 -2.02", "O": "atom 144", "is": "a hydroxyl's O", "neighbours_(and_how_many_O_each_metal_has)": "Zn at 1.97 Å (4 O), In at 2.20 Å (6 O); H at 0.988 Å", "from_the_defect_Å": 0.99, "in_the_perfect_film": "Ga at 1.87 Å (4 O), Zn at 1.99 Å (4 O), In at 2.14 Å (6 O), In at 2.54 Å (6 O)", "moved_from_there_Å": 0.56, "initial-state_shift_in_r²SCAN_eV": -0.04, "of_which_the_change_from_the_perfect_film_eV": 0.18, "absorption_in_the_perfect_film": {"cross-section_in_Mb_at_every_0.5_eV_from_528_eV": {"r²SCAN, whole hole": "0.00 0.00 0.00 0.00 0.00 0.01 0.03 0.09 0.19 0.41 0.70 0.96 1.08 0.96 0.70 0.58 0.69 0.81 0.82 0.81 0.80 0.85 0.79 0.65 0.53 0.45 0.38 0.40 0.50 0.53 0.46 0.41 0.37 0.34 0.31 0.30 0.30 0.31 0.33 0.38 0.43", "r²SCAN, half a hole": "0.00 0.00 0.00 0.00 0.01 0.03 0.07 0.13 0.25 0.41 0.64 0.89 1.04 0.97 0.73 0.63 0.75 0.90 0.95 0.91 0.95 1.05 1.02 0.89 0.71 0.56 0.50 0.53 0.60 0.62 0.61 0.54 0.47 0.41 0.38 0.36 0.36 0.36 0.39 0.43 0.46", "LAK, whole hole": "0.00 0.00 0.00 0.00 0.00 0.01 0.04 0.09 0.21 0.43 0.71 0.98 1.08 0.91 0.65 0.58 0.70 0.79 0.80 0.77 0.74 0.78 0.74 0.63 0.52 0.43 0.37 0.38 0.48 0.52 0.46 0.42 0.37 0.33 0.30 0.29 0.29 0.31 0.33 0.38 0.42"}, "peaks_in_eV_(and_Mb)": {"r²SCAN, whole hole": "534.0 (1.08), 538.6 (0.85), 542.3 (0.54)", "r²SCAN, half a hole": "534.1 (1.05), 536.9 (0.95), 538.6 (1.06), 542.5 (0.62)", "LAK, whole hole": "533.9 (1.08), 536.7 (0.80), 538.6 (0.78), 542.4 (0.52)"}, "edge_eV": {"r²SCAN, whole hole": 532.16, "r²SCAN, half a hole": 532.01, "LAK, whole hole": 532.12}, "mean_energy_eV": {"r²SCAN, whole hole": 538.63, "r²SCAN, half a hole": 538.89, "LAK, whole hole": 538.6}}, "absorption_with_the_defect": {"cross-section_in_Mb_at_every_0.5_eV_from_528_eV": {"r²SCAN, whole hole": "0.00 0.00 0.00 0.00 0.00 0.00 0.01 0.02 0.05 0.12 0.23 0.39 0.59 0.73 0.72 0.60 0.54 0.68 0.97 1.15 1.22 1.27 1.26 1.08 0.89 0.81 0.73 0.57 0.44 0.41 0.42 0.39 0.37 0.36 0.32 0.30 0.31 0.35 0.41 0.45 0.42", "r²SCAN, half a hole": "0.00 0.00 0.00 0.00 0.00 0.01 0.02 0.04 0.09 0.15 0.23 0.35 0.51 0.67 0.74 0.60 0.45 0.44 0.56 0.76 0.96 1.09 1.17 1.14 1.13 1.19 1.33 1.23 0.86 0.65 0.57 0.53 0.51 0.47 0.40 0.38 0.39 0.44 0.50 0.51 0.48", "LAK, whole hole": "0.00 0.00 0.00 0.00 0.00 0.00 0.00 0.02 0.05 0.11 0.21 0.37 0.57 0.72 0.72 0.62 0.56 0.68 0.96 1.17 1.23 1.23 1.21 1.05 0.86 0.76 0.69 0.57 0.45 0.41 0.42 0.40 0.38 0.37 0.33 0.30 0.30 0.33 0.39 0.43 0.42"}, "peaks_in_eV_(and_Mb)": {"r²SCAN, whole hole": "534.7 (0.75), 538.7 (1.29)", "r²SCAN, half a hole": "534.9 (0.74), 539.1 (1.17), 541.1 (1.35)", "LAK, whole hole": "534.7 (0.74), 538.6 (1.23)"}, "edge_eV": {"r²SCAN, whole hole": 533.09, "r²SCAN, half a hole": 533.09, "LAK, whole hole": 533.14}, "mean_energy_eV": {"r²SCAN, whole hole": 539.44, "r²SCAN, half a hole": 540.09, "LAK, whole hole": 539.43}}, "change_from_the_perfect_film_eV": {"edge": {"r²SCAN, whole hole": 0.93, "r²SCAN, half a hole": 1.08, "LAK, whole hole": 1.02}, "mean energy": {"r²SCAN, whole hole": 0.82, "r²SCAN, half a hole": 1.2, "LAK, whole hole": 0.83}}, "run_times": ["r²SCAN ground state, with core levels and field gradients, in VASP, 2 runs (168 to 169 atoms): 419 to 531 s each on 16 vCPUs (AMD EPYC, Intel Xeon).", "r²SCAN single point with a core hole, and its absorption at that density, in VASP, 2 runs (168 to 169 atoms): 2,148 to 2,196 s each on 16 vCPUs (AMD EPYC, Intel Xeon).", "r²SCAN single point with half a core hole, and its absorption at that density, in VASP, 2 runs (168 to 169 atoms): 2,028 to 2,685 s each on 16 vCPUs (AMD EPYC, Intel Xeon).", "LAK single point with a core hole, and its absorption at that density, in VASP, 2 runs (168 to 169 atoms): 2,369 to 2,479 s each on 16 vCPUs (Intel Xeon).", "LAK ground state, with core levels and field gradients, in VASP, 2 runs (168 to 169 atoms): 638 to 1,013 s each on 16 vCPUs (AMD EPYC, Intel Xeon)."]}